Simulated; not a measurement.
{"formula": "CsRhTe2", "space_group": "R-3m", "property": "electric field gradients and quadrupole couplings", "method": {"name": "r²SCAN+rVV10", "program": "dft", "known_error": "In our tests on 74 crystals, 83 quadrupole couplings of various elements lay typically 10% from the measured ones, and within 25% four times in five, though small ones can be far off."}, "notes": ["The gradients are for atoms at rest. Vzz is the tensor's principal value of largest size. A coupling is the size of eQVzz/h, for the isotope's tabulated quadrupole moment Q (Stone, IAEA, INDC(NDS)-0833, 2021).", "Spin–orbit coupling is left out, which can move the gradients at and beside Te. In our tests it moved some heavy elements' by next to nothing, and Bi's in Bi₂Se₃ by over half.", "The remaining notes are on the crystal's structure and ground state.", "Without spin–orbit coupling, a narrow gap in r²SCAN+rVV10 of a compound of Sb, Te, Hg or Tl can be too wide as well as too narrow.", "With spin–orbit coupling a gap in r²SCAN+rVV10 is usually too narrow, so it needn't be nearer the real one than the gap without."], "values": {"sites": {"Cs": {"Vzz_1e21_V_per_m2": -13.3, "asymmetry": 0.0, "Vzz_axis": "along c", "isotope": "133Cs", "quadrupole_coupling_size_MHz": 1.1, "highest_NQR_line_MHz": 0.236}, "Rh": {"Vzz_1e21_V_per_m2": 1.56, "asymmetry": 0.0}, "Te": {"Vzz_1e21_V_per_m2": -10.2, "asymmetry": 0.0}}}, "structure": {"cell": {"a": 4.137, "c": 24.6}, "sites": [["Cs", "3a", 0, 0, 0], ["Rh", "3b", 0, 0, 0.5], ["Te", "6c", 0, 0, 0.2182]], "relaxed_in": "r²SCAN+rVV10", "starting_structure": "a calculated one from the Alexandria database"}, "ground_state": {"method": "r²SCAN+rVV10", "program": "dft", "energy_above_hull_meV_per_atom": 39, "magnetic_order": "none"}, "run_times": {"this_property": ["r²SCAN+rVV10 single point with electric field gradients (4 atoms, 392 k-points): 14 s on 4 vCPUs (Intel Xeon)."]}}